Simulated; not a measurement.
{"material": "amorphous Tm₀.₈Y₀.₂O₁.₅ on GaN", "family": "amorphous insulators on GaN and silicon carbide", "design": {"channel": "GaN", "host": "Tm", "guest": "Y", "share": 0.2, "nitrogen": 0}, "what": "one periodic stack of amorphous Tm₀.₈Y₀.₂O₁.₅ and GaN(0001), with two interfaces", "formula": "Ga120Tm32Y8H18N120O69", "method": "Quenched from the melt with the learned potential PET-MAD, and partly relaxed in r²SCAN (our DFT code) with the channel's inner planes held. The barriers use this stack's line-up, HSE06 edges for the channel, and dielectric-dependent PBE0 edges for the vibrating glass. The channel is two mirrored halves, whose backs are capped with hydrogen and face each other across a gap.", "check_against_measurements": {"summary": "Barriers for holes were compared with 18 photoemission values from three groups, mostly of simple oxides on GaN. A change of insulator within one group's values was 0.63 eV off, against 1.03 eV for predicting no change, but among the metal oxides alone it was hardly better than predicting no change. Barriers for electrons failed the same check (1.6 eV off, no better than no change), and oxynitrides, the interface's own dipole and the other properties are unchecked.", "properties": {"barrier for holes": {"bar": "missed, with an error in a change of 0.63 eV, where 0.5 was allowed and predicting no change gives 1.03", "least_change_taken_as_resolved": "0.65 eV"}}, "failed": {"barrier for electrons": "an error in a change of 1.63 eV, against a bar of 0.50 and 1.60 for predicting no change"}}, "known_limit": "Against 12 measured cases on GaN and SiC, ten of this method's conduction edges were within about 0.8 eV, as often high as low. MgO's was about 3 eV too low, and that of an oxide of Al and Ti 1.5 eV too high. So a change in the barrier for electrons between insulators was no better than predicting none. Where our DFT code holds a lanthanide's 4f shell in the core, it uses pslibrary's PAW files with an added f projector. That projector was set by agreement with VASP, so a repeat in VASP isn't wholly independent.", "caveats": ["The learned potential treated Tm as Lu. DFT has Tm with its 4f shell in the core, so the edges leave out any 4f levels.", "By our own rule, a cell is partly crystallised if its cations' strongest Bragg peak is over half a perfect crystal's. Glassy ones have 0.15 to 0.4 of it, and some lie between.", "The hybrid's gaps of these glasses can miss those of real films by about 2 eV either way. Silica's is 9.9 eV against a measured 8.9 (Afanas'ev and Stesmans, 2000), and MgO's barriers on GaN are 2.3 eV for holes and 0.1 for electrons, against a measured 1.2 and 2.8 (Supardan and colleagues, 2019)."], "quench_ps": 13.8, "partly_crystallised": false, "strongest_bragg_peak_of_the_cations": 0.248, "barriers_ev": {"electrons": 0.848, "holes": 1.696}, "r2scan_gap_at_one_k_point_ev": 2.428, "largest_force_left_ev_angstrom": 0.101, "structure_from_learned_potential": {"lattice_angstrom": [[9.567, 5.524, 0.0], [-9.567, 5.524, 0.0], [0.0, 0.0, 45.186]], "sites_fractional": [["Ga", 0.9976, 0.5016, 0.6172], ["Ga", 0.1632, 0.8388, 0.6221], ["Ga", 0.9948, 0.9975, 0.6203], ["Ga", 0.1607, 0.3323, 0.6194], ["Ga", 0.3289, 0.6678, 0.6191], ["Ga", 0.3404, 0.1711, 0.6216], ["Ga", 0.4918, 0.4987, 0.6196], ["Ga", 0.6647, 0.8336, 0.6217], ["Ga", 0.5009, 0.0097, 0.6232], ["Ga", 0.673, 0.3379, 0.6217], ["Ga", 0.8324, 0.6677, 0.6217], ["Ga", 0.8298, 0.1639, 0.6203], ["N", 0.1656, 0.6732, 0.6061], ["N", 0.3326, 0.0017, 0.6075], ["N", 0.1675, 0.1656, 0.6077], ["N", 0.3263, 0.5003, 0.6054], ["N", 0.4989, 0.8382, 0.6083], ["N", 0.5036, 0.3367, 0.607], ["N", 0.6632, 0.6668, 0.6073], ["N", 0.8296, 0.9976, 0.6063], ["N", 0.6655, 0.1681, 0.6065], ["N", 0.8316, 0.5042, 0.6056], ["N", 0.9969, 0.8335, 0.6064], ["N", 0.9952, 0.3309, 0.6054], ["Ga", 0.1668, 0.6683, 0.5631], ["Ga", 0.3333, 0.9999, 0.5641], ["Ga", 0.1673, 0.1661, 0.5639], ["Ga", 0.3325, 0.5, 0.5628], ["Ga", 0.5007, 0.835, 0.5642], ["Ga", 0.5008, 0.3335, 0.5637], ["Ga", 0.6667, 0.667, 0.5639], ["Ga", 0.8327, 0.9995, 0.5633], ["Ga", 0.6663, 0.1667, 0.5637], ["Ga", 0.8322, 0.5005, 0.563], ["Ga", 0.9997, 0.8329, 0.5636], ["Ga", 0.9991, 0.3324, 0.5628], ["N", 0.0, 0.5, 0.5493], ["N", 0.1667, 0.8333, 0.5493], ["N", 0.0, 0.0, 0.5493], ["N", 0.1667, 0.3333, 0.5493], ["N", 0.3333, 0.6667, 0.5493], ["N", 0.3333, 0.1667, 0.5493], ["N", 0.5, 0.5, 0.5493], ["N", 0.6667, 0.8333, 0.5493], ["N", 0.5, 0.0, 0.5493], ["N", 0.6667, 0.3333, 0.5493], ["N", 0.8333, 0.6667, 0.5493], ["N", 0.8333, 0.1667, 0.5493], ["Ga", 0.0, 0.5, 0.506], ["Ga", 0.1667, 0.8333, 0.506], ["Ga", 0.0, 0.0, 0.506], ["Ga", 0.1667, 0.3333, 0.506], ["Ga", 0.3333, 0.6667, 0.506], ["Ga", 0.3333, 0.1667, 0.506], ["Ga", 0.5, 0.5, 0.506], ["Ga", 0.6667, 0.8333, 0.506], ["Ga", 0.5, 0.0, 0.506], ["Ga", 0.6667, 0.3333, 0.506], ["Ga", 0.8333, 0.6667, 0.506], ["Ga", 0.8333, 0.1667, 0.506], ["N", 0.1667, 0.6667, 0.4918], ["N", 0.3333, 1.0, 0.4918], ["N", 0.1667, 0.1667, 0.4918], ["N", 0.3333, 0.5, 0.4918], ["N", 0.5, 0.8333, 0.4918], ["N", 0.5, 0.3333, 0.4918], ["N", 0.6667, 0.6667, 0.4918], ["N", 0.8333, 1.0, 0.4918], ["N", 0.6667, 0.1667, 0.4918], ["N", 0.8333, 0.5, 0.4918], ["N", 0.0, 0.8333, 0.4918], ["N", 1.0, 0.3333, 0.4918], ["Ga", 0.1667, 0.6667, 0.4485], ["Ga", 0.3333, 1.0, 0.4485], ["Ga", 0.1667, 0.1667, 0.4485], ["Ga", 0.3333, 0.5, 0.4485], ["Ga", 0.5, 0.8333, 0.4485], ["Ga", 0.5, 0.3333, 0.4485], ["Ga", 0.6667, 0.6667, 0.4485], ["Ga", 0.8333, 1.0, 0.4485], ["Ga", 0.6667, 0.1667, 0.4485], ["Ga", 0.8333, 0.5, 0.4485], ["Ga", 0.0, 0.8333, 0.4485], ["Ga", 1.0, 0.3333, 0.4485], ["N", 0.0, 0.5, 0.4343], ["N", 0.1667, 0.8333, 0.4343], ["N", 0.0, 0.0, 0.4343], ["N", 0.1667, 0.3333, 0.4343], ["N", 0.3333, 0.6667, 0.4343], ["N", 0.3333, 0.1667, 0.4343], ["N", 0.5, 0.5, 0.4343], ["N", 0.6667, 0.8333, 0.4343], ["N", 0.5, 0.0, 0.4343], ["N", 0.6667, 0.3333, 0.4343], ["N", 0.8333, 0.6667, 0.4343], ["N", 0.8333, 0.1667, 0.4343], ["Ga", 0.0, 0.5, 0.391], ["Ga", 0.1667, 0.8333, 0.391], ["Ga", 0.0, 0.0, 0.391], ["Ga", 0.1667, 0.3333, 0.391], ["Ga", 0.3333, 0.6667, 0.391], ["Ga", 0.3333, 0.1667, 0.391], ["Ga", 0.5, 0.5, 0.391], ["Ga", 0.6667, 0.8333, 0.391], ["Ga", 0.5, 0.0, 0.391], ["Ga", 0.6667, 0.3333, 0.391], ["Ga", 0.8333, 0.6667, 0.391], ["Ga", 0.8333, 0.1667, 0.391], ["N", 0.1667, 0.6667, 0.3769], ["N", 0.3333, 1.0, 0.3769], ["N", 0.1667, 0.1667, 0.3769], ["N", 0.3333, 0.5, 0.3769], ["N", 0.5, 0.8333, 0.3769], ["N", 0.5, 0.3333, 0.3769], ["N", 0.6667, 0.6667, 0.3769], ["N", 0.8333, 1.0, 0.3769], ["N", 0.6667, 0.1667, 0.3769], ["N", 0.8333, 0.5, 0.3769], ["N", 0.0, 0.8333, 0.3769], ["N", 1.0, 0.3333, 0.3769], ["H", 0.3333, 1.0, 0.3543], ["H", 0.1667, 0.1667, 0.3543], ["H", 0.3333, 0.5, 0.3543], ["H", 0.5, 0.8333, 0.3543], ["H", 0.6667, 0.6667, 0.3543], ["H", 0.6667, 0.1667, 0.3543], ["H", 0.8333, 0.5, 0.3543], ["H", 0.0, 0.8333, 0.3543], ["H", 1.0, 0.3333, 0.3543], ["Ga", 0.0029, 0.4954, 0.0014], ["Ga", 0.1716, 0.8311, 0.9989], ["Ga", 0.0059, 0.9983, 0.0007], ["Ga", 0.1716, 0.3317, 0.0003], ["Ga", 0.3371, 0.6651, 0.0003], ["Ga", 0.3349, 0.1645, 0.0005], ["Ga", 0.5046, 0.4969, 0.002], ["Ga", 0.6712, 0.8301, 0.9992], ["Ga", 0.5027, 0.9981, 0.9997], ["Ga", 0.67, 0.3293, 0.9991], ["Ga", 0.8387, 0.6647, 0.0008], ["Ga", 0.8375, 0.1627, 0.0015], ["N", 0.1701, 0.6653, 0.0141], ["N", 0.3356, 0.9972, 0.014], ["N", 0.17, 0.166, 0.0148], ["N", 0.3372, 0.499, 0.0146], ["N", 0.5048, 0.8319, 0.0137], ["N", 0.5034, 0.3289, 0.0145], ["N", 0.6713, 0.6648, 0.0147], ["N", 0.837, 0.9957, 0.0144], ["N", 0.67, 0.1635, 0.0142], ["N", 0.8347, 0.4955, 0.0143], ["N", 0.006, 0.8315, 0.0142], ["N", 0.0038, 0.3295, 0.0149], ["Ga", 0.1673, 0.6671, 0.0573], ["Ga", 0.3335, 0.9994, 0.0572], ["Ga", 0.1671, 0.1668, 0.0577], ["Ga", 0.3336, 0.5, 0.0576], ["Ga", 0.5011, 0.8334, 0.057], ["Ga", 0.5006, 0.3325, 0.0575], ["Ga", 0.6675, 0.667, 0.0576], ["Ga", 0.8336, 0.9991, 0.0575], ["Ga", 0.6669, 0.1664, 0.0573], ["Ga", 0.833, 0.499, 0.0574], ["Ga", 0.0012, 0.8332, 0.0574], ["Ga", 0.0006, 0.3327, 0.0578], ["N", 0.0, 0.5, 0.0716], ["N", 0.1667, 0.8333, 0.0716], ["N", 0.0, 0.0, 0.0716], ["N", 0.1667, 0.3333, 0.0716], ["N", 0.3333, 0.6667, 0.0716], ["N", 0.3333, 0.1667, 0.0716], ["N", 0.5, 0.5, 0.0716], ["N", 0.6667, 0.8333, 0.0716], ["N", 0.5, 0.0, 0.0716], ["N", 0.6667, 0.3333, 0.0716], ["N", 0.8333, 0.6667, 0.0716], ["N", 0.8333, 0.1667, 0.0716], ["Ga", 0.0, 0.5, 0.115], ["Ga", 0.1667, 0.8333, 0.115], ["Ga", 0.0, 0.0, 0.115], ["Ga", 0.1667, 0.3333, 0.115], ["Ga", 0.3333, 0.6667, 0.115], ["Ga", 0.3333, 0.1667, 0.115], ["Ga", 0.5, 0.5, 0.115], ["Ga", 0.6667, 0.8333, 0.115], ["Ga", 0.5, 0.0, 0.115], ["Ga", 0.6667, 0.3333, 0.115], ["Ga", 0.8333, 0.6667, 0.115], ["Ga", 0.8333, 0.1667, 0.115], ["N", 0.1667, 0.6667, 0.1291], ["N", 0.3333, 1.0, 0.1291], ["N", 0.1667, 0.1667, 0.1291], ["N", 0.3333, 0.5, 0.1291], ["N", 0.5, 0.8333, 0.1291], ["N", 0.5, 0.3333, 0.1291], ["N", 0.6667, 0.6667, 0.1291], ["N", 0.8333, 1.0, 0.1291], ["N", 0.6667, 0.1667, 0.1291], ["N", 0.8333, 0.5, 0.1291], ["N", 0.0, 0.8333, 0.1291], ["N", 1.0, 0.3333, 0.1291], ["Ga", 0.1667, 0.6667, 0.1724], ["Ga", 0.3333, 1.0, 0.1724], ["Ga", 0.1667, 0.1667, 0.1724], ["Ga", 0.3333, 0.5, 0.1724], ["Ga", 0.5, 0.8333, 0.1724], ["Ga", 0.5, 0.3333, 0.1724], ["Ga", 0.6667, 0.6667, 0.1724], ["Ga", 0.8333, 1.0, 0.1724], ["Ga", 0.6667, 0.1667, 0.1724], ["Ga", 0.8333, 0.5, 0.1724], ["Ga", 0.0, 0.8333, 0.1724], ["Ga", 1.0, 0.3333, 0.1724], ["N", 0.0, 0.5, 0.1866], ["N", 0.1667, 0.8333, 0.1866], ["N", 0.0, 0.0, 0.1866], ["N", 0.1667, 0.3333, 0.1866], ["N", 0.3333, 0.6667, 0.1866], ["N", 0.3333, 0.1667, 0.1866], ["N", 0.5, 0.5, 0.1866], ["N", 0.6667, 0.8333, 0.1866], ["N", 0.5, 0.0, 0.1866], ["N", 0.6667, 0.3333, 0.1866], ["N", 0.8333, 0.6667, 0.1866], ["N", 0.8333, 0.1667, 0.1866], ["Ga", 0.0, 0.5, 0.2299], ["Ga", 0.1667, 0.8333, 0.2299], ["Ga", 0.0, 0.0, 0.2299], ["Ga", 0.1667, 0.3333, 0.2299], ["Ga", 0.3333, 0.6667, 0.2299], ["Ga", 0.3333, 0.1667, 0.2299], ["Ga", 0.5, 0.5, 0.2299], ["Ga", 0.6667, 0.8333, 0.2299], ["Ga", 0.5, 0.0, 0.2299], ["Ga", 0.6667, 0.3333, 0.2299], ["Ga", 0.8333, 0.6667, 0.2299], ["Ga", 0.8333, 0.1667, 0.2299], ["N", 0.1667, 0.6667, 0.2441], ["N", 0.3333, 1.0, 0.2441], ["N", 0.1667, 0.1667, 0.2441], ["N", 0.3333, 0.5, 0.2441], ["N", 0.5, 0.8333, 0.2441], ["N", 0.5, 0.3333, 0.2441], ["N", 0.6667, 0.6667, 0.2441], ["N", 0.8333, 1.0, 0.2441], ["N", 0.6667, 0.1667, 0.2441], ["N", 0.8333, 0.5, 0.2441], ["N", 0.0, 0.8333, 0.2441], ["N", 1.0, 0.3333, 0.2441], ["H", 0.3333, 1.0, 0.2666], ["H", 0.1667, 0.1667, 0.2666], ["H", 0.3333, 0.5, 0.2666], ["H", 0.5, 0.8333, 0.2666], ["H", 0.6667, 0.6667, 0.2666], ["H", 0.6667, 0.1667, 0.2666], ["H", 0.8333, 0.5, 0.2666], ["H", 0.0, 0.8333, 0.2666], ["H", 1.0, 0.3333, 0.2666], ["Y", 0.0853, 0.2249, 0.7458], ["Tm", 0.8456, 0.3983, 0.811], ["O", 0.996, 0.4245, 0.8446], ["O", 0.8452, 0.1552, 0.9601], ["O", 0.3731, 0.1025, 0.8324], ["O", 0.6576, 0.8312, 0.6636], ["Tm", 0.7321, 0.1516, 0.7484], ["O", 0.4804, 0.6108, 0.7815], ["O", 0.6329, 0.6921, 0.8499], ["O", 0.6282, 0.2642, 0.8989], ["Tm", 0.4993, 0.0938, 0.8683], ["O", 0.9031, 0.1887, 0.7198], ["O", 0.7003, 0.3352, 0.6616], ["Tm", 0.2487, 0.3745, 0.8091], ["O", 0.5025, 0.9065, 0.8401], ["Y", 0.491, 0.2958, 0.9309], ["O", 0.7788, 0.7942, 0.7163], ["O", 0.3457, 0.6661, 0.9592], ["O", 0.2641, 0.754, 0.7815], ["Tm", 0.4004, 0.9117, 0.7516], ["Tm", 0.8921, 0.332, 0.6854], ["O", 0.481, 0.6312, 0.7177], ["Tm", 0.8671, 0.7865, 0.8711], ["Tm", 0.6798, 0.0517, 0.8141], ["Tm", 0.6391, 0.7891, 0.7514], ["O", 0.8291, 0.1485, 0.6609], ["O", 0.5597, 0.9063, 0.7788], ["Tm", 0.4055, 0.7321, 0.8077], ["O", 0.8264, 0.6775, 0.6624], ["O", 0.0236, 0.0023, 0.96], ["O", 0.8685, 0.1101, 0.7816], ["O", 0.5082, 0.4756, 0.9072], ["O", 0.0481, 0.0395, 0.717], ["Tm", 0.6036, 0.8517, 0.8751], ["O", 0.8307, 0.6163, 0.8992], ["O", 0.9991, 0.5019, 0.657], ["O", 0.9143, 0.4891, 0.7704], ["O", 0.5456, 0.9779, 0.9013], ["Tm", 0.9219, 0.9756, 0.8081], ["O", 0.0172, 0.8955, 0.8367], ["O", 0.7349, 0.2133, 0.8485], ["O", 0.9868, 0.9952, 0.6615], ["O", 0.3257, 0.1603, 0.9597], ["Tm", 0.0158, 0.3342, 0.9338], ["Tm", 0.638, 0.6281, 0.6846], ["O", 0.1873, 0.7393, 0.9007], ["Tm", 0.1874, 0.067, 0.8577], ["O", 0.0311, 0.9651, 0.8968], ["Tm", 0.798, 0.4282, 0.876], ["Tm", 0.6474, 0.5873, 0.8089], ["O", 0.7753, 0.5161, 0.8344], ["O", 0.8703, 0.1528, 0.9049], ["O", 0.6135, 0.4457, 0.7722], ["Y", 0.0012, 0.637, 0.9321], ["Tm", 0.1789, 0.9982, 0.9327], ["O", 0.6597, 0.3069, 0.9583], ["Tm", 0.18, 0.1648, 0.6806], ["Tm", 0.8326, 0.0041, 0.6919], ["O", 0.2989, 0.5603, 0.838], ["Tm", 0.3503, 0.5067, 0.935], ["O", 0.1066, 0.1941, 0.8367], ["Tm", 0.3698, 0.8229, 0.9293], ["Tm", 0.6745, 0.1446, 0.9336], ["O", 0.6296, 0.9567, 0.7229], ["Tm", 0.7782, 0.4982, 0.738], ["Y", 0.4853, 0.849, 0.685], ["O", 0.15, 0.319, 0.6602], ["O", 0.7742, 0.7906, 0.787], ["Y", 0.9785, 0.8271, 0.6949], ["O", 0.1525, 0.4176, 0.773], ["O", 0.3351, 0.1047, 0.8965], ["O", 0.3613, 0.1836, 0.6629], ["O", 0.1432, 0.8399, 0.6631], ["O", 0.6942, 0.8254, 0.9587], ["O", 0.5108, 0.4921, 0.9611], ["Tm", 0.8655, 0.9877, 0.933], ["O", 0.8507, 0.6635, 0.9601], ["O", 0.1811, 0.8299, 0.9567], ["Y", 0.4635, 0.2263, 0.7909], ["O", 0.5878, 0.4435, 0.712], ["O", 0.2684, 0.3236, 0.7154], ["O", 0.4179, 0.6797, 0.8969], ["O", 0.1095, 0.4779, 0.7092], ["Y", 0.1206, 0.579, 0.7521], ["Tm", 0.293, 0.4908, 0.6867], ["O", 0.7445, 0.8212, 0.9027], ["O", 0.5035, 0.0287, 0.6645], ["O", 0.1912, 0.4087, 0.8985], ["O", 0.3152, 0.6695, 0.6606], ["O", 0.4479, 0.4036, 0.8272], ["O", 0.4607, 0.5028, 0.6592], ["O", 0.7402, 0.3075, 0.7195], ["O", 0.4645, 0.1209, 0.7459], ["O", 0.3032, 0.7767, 0.717], ["O", 0.1823, 0.3453, 0.9594], ["Tm", 0.9386, 0.2149, 0.8612], ["O", 0.503, 0.9966, 0.9588], ["Tm", 0.4421, 0.4461, 0.7451], ["Tm", 0.6883, 0.6494, 0.9344], ["Tm", 0.1356, 0.6645, 0.6839], ["O", 0.6716, 0.2159, 0.7905], ["O", 0.9681, 0.4569, 0.9024], ["O", 0.9836, 0.652, 0.7184], ["Y", 0.4397, 0.5143, 0.8664], ["Tm", 0.5396, 0.231, 0.6912], ["Tm", 0.1683, 0.5649, 0.8751], ["O", 0.8059, 0.9983, 0.8433], ["O", 0.2905, 0.263, 0.7747], ["O", 0.0062, 0.4852, 0.961]]}, "structure_after_r2scan": {"lattice_angstrom": [[9.567, 5.524, 0.0], [-9.567, 5.524, 0.0], [0.0, 0.0, 45.186]], "sites_fractional": [["Ga", 0.9964, 0.5021, 0.6169], ["Ga", 0.162, 0.8401, 0.6218], ["Ga", 0.9927, 0.9974, 0.6201], ["Ga", 0.1591, 0.3331, 0.6192], ["Ga", 0.3273, 0.6686, 0.6188], ["Ga", 0.3393, 0.1715, 0.6215], ["Ga", 0.49, 0.499, 0.6195], ["Ga", 0.6634, 0.8341, 0.6216], ["Ga", 0.4998, 0.0107, 0.6229], ["Ga", 0.6715, 0.338, 0.6216], ["Ga", 0.8312, 0.6676, 0.6218], ["Ga", 0.8283, 0.1641, 0.6201], ["N", 0.1642, 0.6742, 0.6059], ["N", 0.3315, 0.0024, 0.6074], ["N", 0.1663, 0.166, 0.6078], ["N", 0.3247, 0.5009, 0.6053], ["N", 0.4979, 0.8389, 0.6082], ["N", 0.5024, 0.3374, 0.607], ["N", 0.6621, 0.6672, 0.6074], ["N", 0.8282, 0.998, 0.6062], ["N", 0.6647, 0.1689, 0.6064], ["N", 0.83, 0.5044, 0.6056], ["N", 0.9953, 0.8338, 0.6064], ["N", 0.9936, 0.3313, 0.6053], ["Ga", 0.1667, 0.6686, 0.5631], ["Ga", 0.3333, 0.0, 0.564], ["Ga", 0.1671, 0.1662, 0.5639], ["Ga", 0.3322, 0.5001, 0.5627], ["Ga", 0.5005, 0.8352, 0.5642], ["Ga", 0.5008, 0.3337, 0.5638], ["Ga", 0.6667, 0.6671, 0.564], ["Ga", 0.8326, 0.9996, 0.5633], ["Ga", 0.6662, 0.1669, 0.5636], ["Ga", 0.8318, 0.5006, 0.5631], ["Ga", 0.9994, 0.8328, 0.5636], ["Ga", 0.999, 0.3325, 0.5628], ["N", 0.0, 0.5, 0.5493], ["N", 0.1667, 0.8333, 0.5493], ["N", 0.0, 0.0, 0.5493], ["N", 0.1667, 0.3333, 0.5493], ["N", 0.3333, 0.6667, 0.5493], ["N", 0.3333, 0.1667, 0.5493], ["N", 0.5, 0.5, 0.5493], ["N", 0.6667, 0.8333, 0.5493], ["N", 0.5, 0.0, 0.5493], ["N", 0.6667, 0.3333, 0.5493], ["N", 0.8333, 0.6667, 0.5493], ["N", 0.8333, 0.1667, 0.5493], ["Ga", 0.0, 0.5, 0.506], ["Ga", 0.1667, 0.8333, 0.506], ["Ga", 0.0, 0.0, 0.506], ["Ga", 0.1667, 0.3333, 0.506], ["Ga", 0.3333, 0.6667, 0.506], ["Ga", 0.3333, 0.1667, 0.506], ["Ga", 0.5, 0.5, 0.506], ["Ga", 0.6667, 0.8333, 0.506], ["Ga", 0.5, 0.0, 0.506], ["Ga", 0.6667, 0.3333, 0.506], ["Ga", 0.8333, 0.6667, 0.506], ["Ga", 0.8333, 0.1667, 0.506], ["N", 0.1667, 0.6667, 0.4918], ["N", 0.3333, 1.0, 0.4918], ["N", 0.1667, 0.1667, 0.4918], ["N", 0.3333, 0.5, 0.4918], ["N", 0.5, 0.8333, 0.4918], ["N", 0.5, 0.3333, 0.4918], ["N", 0.6667, 0.6667, 0.4918], ["N", 0.8333, 1.0, 0.4918], ["N", 0.6667, 0.1667, 0.4918], ["N", 0.8333, 0.5, 0.4918], ["N", 0.0, 0.8333, 0.4918], ["N", 1.0, 0.3333, 0.4918], ["Ga", 0.1667, 0.6667, 0.4485], ["Ga", 0.3333, 1.0, 0.4485], ["Ga", 0.1667, 0.1667, 0.4485], ["Ga", 0.3333, 0.5, 0.4485], ["Ga", 0.5, 0.8333, 0.4485], ["Ga", 0.5, 0.3333, 0.4485], ["Ga", 0.6667, 0.6667, 0.4485], ["Ga", 0.8333, 1.0, 0.4485], ["Ga", 0.6667, 0.1667, 0.4485], ["Ga", 0.8333, 0.5, 0.4485], ["Ga", 0.0, 0.8333, 0.4485], ["Ga", 1.0, 0.3333, 0.4485], ["N", 0.0, 0.5, 0.4343], ["N", 0.1667, 0.8333, 0.4343], ["N", 0.0, 0.0, 0.4343], ["N", 0.1667, 0.3333, 0.4343], ["N", 0.3333, 0.6667, 0.4343], ["N", 0.3333, 0.1667, 0.4343], ["N", 0.5, 0.5, 0.4343], ["N", 0.6667, 0.8333, 0.4343], ["N", 0.5, 0.0, 0.4343], ["N", 0.6667, 0.3333, 0.4343], ["N", 0.8333, 0.6667, 0.4343], ["N", 0.8333, 0.1667, 0.4343], ["Ga", 0.0, 0.5, 0.391], ["Ga", 0.1667, 0.8333, 0.391], ["Ga", 0.0, 0.0, 0.391], ["Ga", 0.1667, 0.3333, 0.391], ["Ga", 0.3333, 0.6667, 0.391], ["Ga", 0.3333, 0.1667, 0.391], ["Ga", 0.5, 0.5, 0.391], ["Ga", 0.6667, 0.8333, 0.391], ["Ga", 0.5, 0.0, 0.391], ["Ga", 0.6667, 0.3333, 0.391], ["Ga", 0.8333, 0.6667, 0.391], ["Ga", 0.8333, 0.1667, 0.391], ["N", 0.1667, 0.6667, 0.3769], ["N", 0.3333, 1.0, 0.3769], ["N", 0.1667, 0.1667, 0.3769], ["N", 0.3333, 0.5, 0.3769], ["N", 0.5, 0.8333, 0.3769], ["N", 0.5, 0.3333, 0.3769], ["N", 0.6667, 0.6667, 0.3769], ["N", 0.8333, 1.0, 0.3769], ["N", 0.6667, 0.1667, 0.3769], ["N", 0.8333, 0.5, 0.3769], ["N", 0.0, 0.8333, 0.3769], ["N", 1.0, 0.3333, 0.3769], ["H", 0.3333, 1.0, 0.3543], ["H", 0.1667, 0.1667, 0.3543], ["H", 0.3333, 0.5, 0.3543], ["H", 0.5, 0.8333, 0.3543], ["H", 0.6667, 0.6667, 0.3543], ["H", 0.6667, 0.1667, 0.3543], ["H", 0.8333, 0.5, 0.3543], ["H", 0.0, 0.8333, 0.3543], ["H", 1.0, 0.3333, 0.3543], ["Ga", 0.0029, 0.497, 0.0017], ["Ga", 0.1716, 0.8323, 0.9992], ["Ga", 0.0059, 0.9993, 0.0008], ["Ga", 0.1711, 0.3323, 0.0003], ["Ga", 0.337, 0.6659, 0.0005], ["Ga", 0.3348, 0.1651, 0.0006], ["Ga", 0.5041, 0.4977, 0.002], ["Ga", 0.6714, 0.8313, 0.9993], ["Ga", 0.5023, 0.9984, 0.0], ["Ga", 0.6697, 0.3302, 0.9993], ["Ga", 0.8384, 0.6656, 0.0011], ["Ga", 0.8374, 0.1635, 0.0016], ["N", 0.1705, 0.6666, 0.0142], ["N", 0.3357, 0.9983, 0.0141], ["N", 0.1702, 0.167, 0.0148], ["N", 0.3369, 0.4995, 0.0146], ["N", 0.505, 0.8325, 0.0138], ["N", 0.5033, 0.3299, 0.0144], ["N", 0.671, 0.6656, 0.0146], ["N", 0.8375, 0.9969, 0.0145], ["N", 0.67, 0.1643, 0.0142], ["N", 0.8347, 0.4965, 0.0144], ["N", 0.006, 0.8325, 0.0143], ["N", 0.0038, 0.3306, 0.0149], ["Ga", 0.1674, 0.6673, 0.0574], ["Ga", 0.3334, 0.9996, 0.0572], ["Ga", 0.1671, 0.167, 0.0576], ["Ga", 0.3335, 0.5, 0.0576], ["Ga", 0.501, 0.8335, 0.0571], ["Ga", 0.5006, 0.3326, 0.0575], ["Ga", 0.6674, 0.6671, 0.0576], ["Ga", 0.8337, 0.9992, 0.0575], ["Ga", 0.6668, 0.1665, 0.0573], ["Ga", 0.8329, 0.4992, 0.0574], ["Ga", 0.0011, 0.8333, 0.0574], ["Ga", 0.0006, 0.3329, 0.0577], ["N", 0.0, 0.5, 0.0716], ["N", 0.1667, 0.8333, 0.0716], ["N", 0.0, 0.0, 0.0716], ["N", 0.1667, 0.3333, 0.0716], ["N", 0.3333, 0.6667, 0.0716], ["N", 0.3333, 0.1667, 0.0716], ["N", 0.5, 0.5, 0.0716], ["N", 0.6667, 0.8333, 0.0716], ["N", 0.5, 0.0, 0.0716], ["N", 0.6667, 0.3333, 0.0716], ["N", 0.8333, 0.6667, 0.0716], ["N", 0.8333, 0.1667, 0.0716], ["Ga", 0.0, 0.5, 0.115], ["Ga", 0.1667, 0.8333, 0.115], ["Ga", 0.0, 0.0, 0.115], ["Ga", 0.1667, 0.3333, 0.115], ["Ga", 0.3333, 0.6667, 0.115], ["Ga", 0.3333, 0.1667, 0.115], ["Ga", 0.5, 0.5, 0.115], ["Ga", 0.6667, 0.8333, 0.115], ["Ga", 0.5, 0.0, 0.115], ["Ga", 0.6667, 0.3333, 0.115], ["Ga", 0.8333, 0.6667, 0.115], ["Ga", 0.8333, 0.1667, 0.115], ["N", 0.1667, 0.6667, 0.1291], ["N", 0.3333, 1.0, 0.1291], ["N", 0.1667, 0.1667, 0.1291], ["N", 0.3333, 0.5, 0.1291], ["N", 0.5, 0.8333, 0.1291], ["N", 0.5, 0.3333, 0.1291], ["N", 0.6667, 0.6667, 0.1291], ["N", 0.8333, 1.0, 0.1291], ["N", 0.6667, 0.1667, 0.1291], ["N", 0.8333, 0.5, 0.1291], ["N", 0.0, 0.8333, 0.1291], ["N", 1.0, 0.3333, 0.1291], ["Ga", 0.1667, 0.6667, 0.1724], ["Ga", 0.3333, 1.0, 0.1724], ["Ga", 0.1667, 0.1667, 0.1724], ["Ga", 0.3333, 0.5, 0.1724], ["Ga", 0.5, 0.8333, 0.1724], ["Ga", 0.5, 0.3333, 0.1724], ["Ga", 0.6667, 0.6667, 0.1724], ["Ga", 0.8333, 1.0, 0.1724], ["Ga", 0.6667, 0.1667, 0.1724], ["Ga", 0.8333, 0.5, 0.1724], ["Ga", 0.0, 0.8333, 0.1724], ["Ga", 1.0, 0.3333, 0.1724], ["N", 0.0, 0.5, 0.1866], ["N", 0.1667, 0.8333, 0.1866], ["N", 0.0, 0.0, 0.1866], ["N", 0.1667, 0.3333, 0.1866], ["N", 0.3333, 0.6667, 0.1866], ["N", 0.3333, 0.1667, 0.1866], ["N", 0.5, 0.5, 0.1866], ["N", 0.6667, 0.8333, 0.1866], ["N", 0.5, 0.0, 0.1866], ["N", 0.6667, 0.3333, 0.1866], ["N", 0.8333, 0.6667, 0.1866], ["N", 0.8333, 0.1667, 0.1866], ["Ga", 0.0, 0.5, 0.2299], ["Ga", 0.1667, 0.8333, 0.2299], ["Ga", 0.0, 0.0, 0.2299], ["Ga", 0.1667, 0.3333, 0.2299], ["Ga", 0.3333, 0.6667, 0.2299], ["Ga", 0.3333, 0.1667, 0.2299], ["Ga", 0.5, 0.5, 0.2299], ["Ga", 0.6667, 0.8333, 0.2299], ["Ga", 0.5, 0.0, 0.2299], ["Ga", 0.6667, 0.3333, 0.2299], ["Ga", 0.8333, 0.6667, 0.2299], ["Ga", 0.8333, 0.1667, 0.2299], ["N", 0.1667, 0.6667, 0.2441], ["N", 0.3333, 1.0, 0.2441], ["N", 0.1667, 0.1667, 0.2441], ["N", 0.3333, 0.5, 0.2441], ["N", 0.5, 0.8333, 0.2441], ["N", 0.5, 0.3333, 0.2441], ["N", 0.6667, 0.6667, 0.2441], ["N", 0.8333, 1.0, 0.2441], ["N", 0.6667, 0.1667, 0.2441], ["N", 0.8333, 0.5, 0.2441], ["N", 0.0, 0.8333, 0.2441], ["N", 1.0, 0.3333, 0.2441], ["H", 0.3333, 1.0, 0.2666], ["H", 0.1667, 0.1667, 0.2666], ["H", 0.3333, 0.5, 0.2666], ["H", 0.5, 0.8333, 0.2666], ["H", 0.6667, 0.6667, 0.2666], ["H", 0.6667, 0.1667, 0.2666], ["H", 0.8333, 0.5, 0.2666], ["H", 0.0, 0.8333, 0.2666], ["H", 1.0, 0.3333, 0.2666], ["Y", 0.0793, 0.2302, 0.7448], ["Tm", 0.8387, 0.4003, 0.811], ["O", 0.988, 0.4282, 0.8454], ["O", 0.8438, 0.1565, 0.9603], ["O", 0.3687, 0.1058, 0.8326], ["O", 0.6549, 0.8316, 0.6635], ["Tm", 0.7233, 0.155, 0.7483], ["O", 0.4775, 0.6134, 0.7813], ["O", 0.6236, 0.6907, 0.85], ["O", 0.6263, 0.2661, 0.8992], ["Tm", 0.497, 0.0969, 0.8683], ["O", 0.8949, 0.1885, 0.7199], ["O", 0.697, 0.3352, 0.6616], ["Tm", 0.2423, 0.3742, 0.8087], ["O", 0.4979, 0.9072, 0.84], ["Y", 0.4899, 0.2986, 0.9311], ["O", 0.7746, 0.7934, 0.7164], ["O", 0.3438, 0.6659, 0.9595], ["O", 0.2608, 0.7578, 0.7809], ["Tm", 0.3987, 0.9137, 0.7505], ["Tm", 0.888, 0.3335, 0.6849], ["O", 0.4772, 0.6317, 0.7175], ["Tm", 0.8603, 0.7863, 0.8707], ["Tm", 0.6765, 0.0528, 0.8141], ["Tm", 0.6339, 0.7901, 0.7512], ["O", 0.8264, 0.1488, 0.6606], ["O", 0.5559, 0.9082, 0.7787], ["Tm", 0.4001, 0.7334, 0.8075], ["O", 0.825, 0.6779, 0.6625], ["O", 0.0229, 0.0032, 0.9601], ["O", 0.8649, 0.116, 0.7824], ["O", 0.5047, 0.4772, 0.9069], ["O", 0.0412, 0.0425, 0.7169], ["Tm", 0.5962, 0.8509, 0.8755], ["O", 0.8279, 0.6191, 0.8996], ["O", 0.9974, 0.5041, 0.6566], ["O", 0.9092, 0.4849, 0.7698], ["O", 0.5386, 0.9784, 0.9014], ["Tm", 0.9215, 0.9801, 0.8079], ["O", 0.0146, 0.8969, 0.8367], ["O", 0.7298, 0.2149, 0.8486], ["O", 0.9821, 0.9955, 0.6612], ["O", 0.3259, 0.1606, 0.9598], ["Tm", 0.0123, 0.3359, 0.9342], ["Tm", 0.6349, 0.6288, 0.6843], ["O", 0.1827, 0.7446, 0.9008], ["Tm", 0.1827, 0.0689, 0.8581], ["O", 0.0264, 0.9682, 0.8969], ["Tm", 0.7974, 0.4307, 0.8763], ["Tm", 0.6424, 0.5903, 0.809], ["O", 0.7718, 0.5217, 0.8348], ["O", 0.8634, 0.1548, 0.9051], ["O", 0.6105, 0.4478, 0.7726], ["Y", 0.998, 0.6392, 0.9326], ["Tm", 0.1775, 0.9993, 0.9327], ["O", 0.658, 0.3079, 0.9585], ["Tm", 0.176, 0.166, 0.68], ["Tm", 0.8284, 0.0055, 0.692], ["O", 0.2927, 0.5591, 0.8378], ["Tm", 0.3465, 0.5062, 0.9348], ["O", 0.1012, 0.1948, 0.8366], ["Tm", 0.3652, 0.8229, 0.9298], ["Tm", 0.6709, 0.1444, 0.9338], ["O", 0.6223, 0.9567, 0.7228], ["Tm", 0.7757, 0.5025, 0.7379], ["Y", 0.4826, 0.8508, 0.6843], ["O", 0.1465, 0.3213, 0.66], ["O", 0.7699, 0.7943, 0.7873], ["Y", 0.9756, 0.8307, 0.6948], ["O", 0.1537, 0.4234, 0.7722], ["O", 0.3332, 0.1105, 0.8965], ["O", 0.3596, 0.1865, 0.6627], ["O", 0.1416, 0.8454, 0.6629], ["O", 0.6952, 0.828, 0.9588], ["O", 0.5086, 0.4934, 0.9611], ["Tm", 0.8655, 0.9897, 0.9327], ["O", 0.8483, 0.6644, 0.9604], ["O", 0.1805, 0.8308, 0.957], ["Y", 0.4589, 0.2292, 0.7912], ["O", 0.5832, 0.4445, 0.7122], ["O", 0.2634, 0.3246, 0.7151], ["O", 0.4084, 0.678, 0.897], ["O", 0.1033, 0.4784, 0.709], ["Y", 0.1172, 0.5825, 0.7515], ["Tm", 0.2893, 0.4939, 0.6865], ["O", 0.7398, 0.8225, 0.9026], ["O", 0.5015, 0.0306, 0.6642], ["O", 0.1845, 0.406, 0.8981], ["O", 0.3119, 0.6725, 0.6602], ["O", 0.4426, 0.4046, 0.8265], ["O", 0.4568, 0.5047, 0.6589], ["O", 0.7382, 0.3126, 0.7192], ["O", 0.4688, 0.1261, 0.7441], ["O", 0.2999, 0.7752, 0.7165], ["O", 0.1794, 0.3454, 0.9594], ["Tm", 0.934, 0.2167, 0.8616], ["O", 0.5014, 0.995, 0.9593], ["Tm", 0.4372, 0.4469, 0.745], ["Tm", 0.6863, 0.6511, 0.9344], ["Tm", 0.1316, 0.668, 0.6834], ["O", 0.6629, 0.2162, 0.7909], ["O", 0.9674, 0.461, 0.903], ["O", 0.9828, 0.6579, 0.7188], ["Y", 0.4315, 0.5107, 0.8663], ["Tm", 0.5357, 0.2317, 0.6916], ["Tm", 0.1657, 0.5684, 0.8757], ["O", 0.8025, 0.998, 0.8435], ["O", 0.2862, 0.2629, 0.7744], ["O", 0.0058, 0.4889, 0.9614]]}, "definitions": "The barrier for holes is the channel's valence edge less the insulator's, and that for electrons is the insulator's conduction edge less the channel's. By our own rule, the glass's valence edge passes over one filled level for every 20 anions, which in oxides usually puts it 0.2 to 0.7 eV under the highest, and with nitrogen can put it further. Its conduction edge passes over up to as many empty levels that are spread over fewer than ten atoms.", "run_times": ["r²SCAN and HSE06 on the channel's crystal in our DFT code (4 atoms): 11 s on 16 vCPUs (Intel Xeon).", "melt, quench and vibrations of the glass with PET-MAD, 6 runs (100 atoms): 1,908 to 2,593 s each on 4 vCPUs (AMD EPYC).", "r²SCAN relaxation of the glass in our DFT code, 6 runs (100 atoms): 196 to 420 s each on 16 vCPUs (AMD EPYC).", "levels of the glass in our DFT code, once with HSE06 and twice with dielectric-dependent PBE0, 6 runs (100 atoms): 284 to 430 s each on 16 vCPUs (AMD EPYC, Intel Xeon).", "melt and quench of the insulator on the channel with PET-MAD, 10 runs (277 atoms): 688 to 2,051 s each on 16 vCPUs (AMD EPYC, Intel Xeon).", "r²SCAN relaxation of the stack in our DFT code, 10 runs (367 atoms): 406 to 1,724 s each on 16 vCPUs (AMD EPYC, Intel Xeon)."]}